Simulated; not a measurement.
{"formula": "SrZr2Pt2", "space_group": "I4/mmm", "property": "Bader charges", "method": {"name": "r²SCAN, with Bader's analysis of the density", "program": "our DFT code", "known_error": "In our tests on over 100 crystals, our DFT code's and VASP's mean charges of an element differed by 0.01 e in the median, and by about 0.3 e at most, in perchlorates, where our DFT code's match a calculation with all the electrons."}, "notes": ["A Bader charge is not an oxidation state: in a salt it's usually smaller, and in an alloy it also counts how the atoms share the space.", "Our own script averages the atoms' charges, and gives any maximum of the density on a bond between two like atoms of a non-metal or metalloid to those atoms.", "Electrons between the atoms, as in an electride, count as an atom's unless the density has a maximum there.", "The values leave out spin–orbit coupling."], "structure": {"cell": {"a": 4.69, "c": 10.824}, "sites": [["Sr", "2a", 0, 0, 0], ["Zr", "4d", 0, 0.5, 0.25], ["Pt", "4e", 0, 0, 0.3756]], "relaxed_in": "r²SCAN", "starting_structure": "a calculated one from the Open Quantum Materials Database"}, "values": {"mean_charges_e": {"Sr": 1.33, "Zr": 1.48, "Pt": -2.14}, "mean_basin_volumes_Å3": {"Sr": 19.7, "Zr": 16.4, "Pt": 33.3}}, "ground_state": {"method": "r²SCAN", "program": "our DFT code", "energy_above_hull_meV_per_atom": 69, "magnetic_order": "none"}, "run_times": {"this_property": ["Our DFT code, r²SCAN single point with Bader charges (5 atoms, 864 k-points): 15 s on 4 vCPUs (AMD EPYC)."]}}